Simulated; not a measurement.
{"material": "amorphous SiO₂/largely crystalline HfO₂ with an oxide layer of 75% Ta and 25% Sr", "family": "dipole layers between amorphous silica and largely crystalline hafnia", "design": {"dopant": "Ta", "codopant": "Sr", "share": 25}, "added_cations_1e14_per_cm2": {"Sr": 1.81, "Ta": 5.44}, "method": "Learned potentials made this structure. NEP89 quenched the two films, and PET-MAD relaxed them, and then, with every mass set to 25 u, melted the middle of the stack at 5000 K, held it at 3200 K for 4.5 ps, cooled it to 1400 K in 9 ps and then to 100 K, and relaxed it. r²SCAN at 500 eV (PAW, Γ point, dipole correction) then relaxed it for up to 12 steps, towards 0.12 eV/Å. Atoms tagged 0 stayed where the potentials put them, and those tagged 2 moved as one body. The undoped stacks' and crystalline oxides' values were calculated beforehand in the DFT code, with the same PAW files. A threshold shift is the vacuum step of a blank, which is the same stack with a layer of HfO₂, less this stack's.", "check_against_measurements": "This method missed its check: for six elements, differences between mean shifts were 0.32 V off, where 0.25 was allowed and predicting no change gives 0.44. That supports a large change's direction, and not its size. The other quantities are unchecked. Measured with Sr alone, in other stacks: the most negative of five caps of unknown dose (Kirsch et al., Applied Physics Letters, 2008), whose shifts were 0.25 to 0.6 V in size (Sivasubramani et al., VLSI Symposium 2007).", "limits": "There is no silicon channel, gate metal or fixed charge, and the layer was put at the interface by hand. The potentials have no explicit long-range electrostatics. PET-MAD's energies favour large dipoles more than r²SCAN's do, so it probably exaggerates differences between layers. The slab's free faces can set its gap. The melt's height is fixed by an assumed volume for each oxide, which the added thickness mostly repeats.", "note": "This is one small glass. Its step scatters from glass to glass by 0.6 to 1.2 V, depending on the layer, so only the mean of many is a prediction. A state's shares are as the DFT code divides it among the atoms, and another division would give other shares.", "zero_of_the_shifts": "The blank only adds HfO₂ to HfO₂, which should shift nothing, yet its vacuum step lies 0.26 ± 0.05 V from that of the stack with no layer, for an unknown cause. So the zero of these shifts is unsure by about that much, and those from the blank were mostly more negative than the measured ones.", "threshold_shift_of_all_cells_V": {"mean": -0.465, "standard_error": 0.065, "cells": 127, "mean_from_the_stack_with_no_layer": -0.205}, "r2SCAN": {"vacuum_step_hafnia_less_silica_eV": -0.859, "slab_gap_eV": 4.171, "highest_filled_state_shares": {"O": 0.95, "Si": 0.0, "Hf": 0.04, "Sr": 0.0, "Ta": 0.0}, "lowest_empty_state_shares": {"O": 0.42, "Si": 0.05, "Hf": 0.01, "Sr": 0.01, "Ta": 0.52}, "threshold_shift_V": -0.966, "largest_force_left_eV_per_angstrom": 0.113, "dopants": {"Sr": {"effective_coordination_number": 5.89, "oxygen_bond_angstrom": 2.569, "share_of_its_oxygens_on_Si": 0.08, "share_of_its_oxygens_on_Hf": 0.58}, "Ta": {"effective_coordination_number": 5.0, "oxygen_bond_angstrom": 1.936, "share_of_its_oxygens_on_Si": 0.29, "share_of_its_oxygens_on_Hf": 0.57}}, "Si_O_Si_bridges": 43, "oxygens_on_one_Si": 10, "O_O_bonds": 0}, "structure_from_the_learned_potentials": {"cell_angstrom": [10.5, 10.5, 30.0], "elements": "O Si O O O O O O Si Si O O O Si O O O Si O O Si O O O Si Si O Si Si Si Si O O O O O O Si Si O Si O Si O O O O O Si Si O O O Si O O O Si O O Si O Si O O Si Si O O O O O Hf O O O Hf O O O O O O O O O Hf O Hf O O O O O O O Hf O O O O O Hf O Hf O O O Hf O Hf Hf Hf O O O Hf O Hf Hf O O O Hf Hf O Hf O Hf O O Hf O O O Hf O Hf Hf Hf O Hf O O Sr O O Ta O O O O Sr O O O Ta O O O O O Ta Ta Ta O Ta O O", "tags": "1100001100011111010100011011000110001000100101011100010010010101011010002121112222112222121221221112211112122222121211112112212221221111121221111111111111111111111111111", "positions_angstrom": [[1.478, 3.034, 12.877], [0.855, 1.0, 9.447], [7.84, 9.416, 5.868], [8.157, 5.403, 7.658], [1.144, 0.239, 6.115], [3.814, 4.537, 5.856], [6.343, 8.892, 10.529], [6.745, 0.897, 9.897], [5.002, 1.686, 6.391], [2.759, 5.348, 6.818], [5.724, 2.92, 5.645], [2.679, 0.842, 12.109], [1.671, 10.273, 10.137], [3.039, 10.186, 10.983], [9.473, 4.474, 18.874], [3.979, 7.832, 13.971], [7.448, 3.324, 9.166], [9.372, 6.673, 10.742], [1.737, 1.59, 8.237], [3.276, 8.712, 11.599], [8.158, 5.497, 6.03], [0.932, 2.723, 5.917], [3.029, 6.828, 6.237], [9.261, 5.277, 9.886], [7.294, 8.517, 11.761], [9.995, 9.21, 8.921], [9.936, 8.103, 10.141], [1.201, 1.594, 12.155], [6.322, 9.556, 6.434], [4.019, 7.942, 6.852], [8.679, 4.283, 8.708], [5.207, 5.573, 10.256], [7.912, 7.076, 11.34], [1.177, 5.092, 6.717], [6.14, 9.698, 8.052], [0.122, 8.522, 5.872], [7.268, 6.153, 17.246], [4.744, 5.787, 8.714], [5.435, 4.437, 6.099], [9.903, 0.354, 8.97], [2.826, 7.784, 12.847], [5.652, 0.36, 5.774], [0.051, 3.935, 6.495], [2.583, 6.196, 12.454], [9.838, 3.474, 7.89], [5.258, 2.993, 10.369], [8.956, 8.503, 7.908], [0.047, 0.64, 12.775], [9.215, 10.318, 13.275], [6.223, 2.291, 9.286], [4.578, 7.365, 8.289], [5.369, 8.294, 6.021], [9.338, 4.465, 5.541], [5.564, 7.61, 14.213], [8.583, 6.984, 5.63], [2.973, 9.179, 6.762], [9.158, 3.988, 14.35], [1.333, 9.26, 6.719], [5.412, 1.902, 7.936], [0.692, 2.056, 10.658], [9.041, 8.372, 6.286], [4.304, 10.45, 9.996], [1.845, 1.586, 6.617], [6.396, 8.402, 13.087], [5.596, 4.886, 7.661], [5.489, 4.306, 11.277], [5.846, 10.079, 9.592], [3.397, 1.702, 6.208], [8.447, 9.641, 11.991], [3.217, 5.222, 8.401], [0.969, 8.95, 8.276], [6.674, 5.241, 5.401], [6.458, 7.825, 24.173], [9.462, 7.657, 18.873], [10.414, 6.087, 24.546], [4.011, 6.156, 20.755], [5.6, 7.237, 17.358], [9.363, 2.653, 20.919], [2.356, 9.583, 24.594], [5.161, 9.574, 24.543], [2.675, 4.328, 22.77], [10.455, 4.338, 22.583], [4.083, 9.579, 20.888], [4.352, 1.332, 18.727], [2.357, 6.077, 24.588], [7.93, 0.828, 22.782], [6.456, 0.826, 24.17], [7.602, 9.579, 24.599], [0.205, 4.358, 20.457], [10.461, 0.83, 22.586], [9.58, 9.001, 14.207], [10.407, 2.59, 24.537], [2.68, 0.828, 22.778], [10.492, 1.555, 15.546], [5.211, 7.82, 22.585], [7.933, 7.833, 22.789], [2.752, 9.426, 19.085], [6.687, 9.676, 20.738], [9.372, 9.597, 20.892], [5.204, 4.324, 22.577], [2.35, 2.582, 24.588], [4.086, 4.123, 19.085], [5.504, 0.918, 20.397], [1.322, 9.347, 20.592], [0.512, 0.799, 20.665], [10.463, 7.844, 22.594], [1.555, 9.982, 17.471], [7.927, 4.334, 22.777], [3.795, 6.077, 23.06], [7.598, 2.579, 24.588], [9.045, 6.083, 23.073], [1.207, 4.331, 24.166], [8.055, 6.012, 19.149], [5.21, 0.821, 22.582], [1.428, 2.74, 20.58], [5.16, 6.07, 24.538], [5.56, 8.083, 20.492], [1.383, 5.991, 20.742], [8.476, 2.346, 15.253], [8.189, 2.63, 19.182], [5.156, 2.578, 24.535], [6.965, 8.109, 18.757], [8.745, 2.454, 17.198], [1.213, 7.833, 24.176], [1.207, 0.832, 24.171], [3.935, 6.182, 17.601], [3.796, 9.578, 23.065], [7.603, 6.076, 24.598], [9.04, 2.583, 23.063], [6.776, 3.469, 14.905], [10.412, 9.591, 24.557], [3.791, 2.578, 23.059], [4.083, 2.53, 20.97], [2.699, 4.544, 14.929], [9.286, 6.068, 20.955], [8.265, 9.691, 19.207], [6.639, 2.542, 20.766], [6.453, 4.327, 24.165], [0.243, 7.657, 20.44], [9.049, 9.583, 23.077], [2.681, 7.83, 22.782], [5.539, 4.244, 20.479], [1.895, 7.55, 18.908], [0.325, 6.447, 15.256], [0.69, 4.162, 16.386], [9.883, 0.988, 19.056], [1.68, 4.512, 18.727], [2.863, 2.525, 19.144], [4.391, 4.086, 12.463], [10.302, 6.316, 12.036], [6.504, 6.187, 20.475], [8.45, 6.543, 14.103], [8.773, 7.863, 16.344], [9.164, 9.99, 17.273], [8.215, 0.769, 14.075], [6.957, 4.213, 19.006], [10.293, 7.24, 13.73], [1.563, 2.174, 17.722], [1.406, 8.275, 13.368], [5.929, 8.211, 15.681], [4.52, 8.42, 18.716], [5.877, 6.022, 14.235], [7.432, 4.881, 13.88], [2.71, 4.455, 13.175], [0.175, 0.733, 17.21], [7.156, 0.857, 18.959], [2.896, 5.897, 19.181], [2.298, 0.761, 19.777], [6.905, 4.454, 12.074]]}, "structure_after_r2SCAN": {"cell_angstrom": [10.5, 10.5, 30.0], "elements": "O Si O O O O O O Si Si O O O Si O O O Si O O Si O O O Si Si O Si Si Si Si O O O O O O Si Si O Si O Si O O O O O Si Si O O O Si O O O Si O O Si O Si O O Si Si O O O O O Hf O O O Hf O O O O O O O O O Hf O Hf O O O O O O O Hf O O O O O Hf O Hf O O O Hf O Hf Hf Hf O O O Hf O Hf Hf O O O Hf Hf O Hf O Hf O O Hf O O O Hf O Hf Hf Hf O Hf O O Sr O O Ta O O O O Sr O O O Ta O O O O O Ta Ta Ta O Ta O O", "tags": "1100001100011111010100011011000110001000100101011100010010010101011010002121112222112222121221221112211112122222121211112112212221221111121221111111111111111111111111111", "positions_angstrom": [[1.474, 3.098, 12.838], [0.842, 1.017, 9.444], [7.84, 9.416, 5.868], [8.157, 5.403, 7.658], [1.144, 0.239, 6.115], [3.814, 4.537, 5.856], [6.36, 8.924, 10.511], [6.741, 0.915, 9.895], [5.002, 1.686, 6.391], [2.759, 5.348, 6.818], [5.724, 2.92, 5.645], [2.669, 0.887, 12.076], [1.658, 10.291, 10.121], [3.032, 10.226, 10.958], [9.302, 4.978, 18.971], [3.86, 7.936, 13.938], [7.448, 3.324, 9.166], [9.339, 6.698, 10.788], [1.737, 1.59, 8.237], [3.263, 8.745, 11.542], [8.158, 5.497, 6.03], [0.932, 2.723, 5.917], [3.029, 6.828, 6.237], [9.217, 5.306, 9.907], [7.263, 8.608, 11.794], [9.995, 9.21, 8.921], [9.914, 8.118, 10.154], [1.2, 1.658, 12.136], [6.322, 9.556, 6.434], [4.019, 7.942, 6.852], [8.679, 4.283, 8.708], [5.207, 5.589, 10.252], [7.898, 7.157, 11.414], [1.177, 5.092, 6.717], [6.14, 9.698, 8.052], [0.122, 8.522, 5.872], [7.15, 6.708, 17.362], [4.744, 5.787, 8.714], [5.435, 4.437, 6.099], [9.903, 0.354, 8.97], [2.744, 7.848, 12.783], [5.652, 0.36, 5.774], [0.051, 3.935, 6.495], [2.542, 6.262, 12.38], [9.838, 3.474, 7.89], [5.267, 3.019, 10.39], [8.956, 8.503, 7.908], [0.038, 0.735, 12.777], [9.174, 10.488, 13.296], [6.212, 2.308, 9.293], [4.578, 7.365, 8.289], [5.369, 8.294, 6.021], [9.338, 4.465, 5.541], [5.448, 7.797, 14.22], [8.583, 6.984, 5.63], [2.973, 9.179, 6.762], [9.092, 4.205, 14.368], [1.333, 9.26, 6.719], [5.412, 1.902, 7.936], [0.683, 2.091, 10.631], [9.041, 8.372, 6.286], [4.298, 10.485, 9.968], [1.845, 1.586, 6.617], [6.298, 8.552, 13.074], [5.596, 4.886, 7.661], [5.48, 4.342, 11.297], [5.841, 10.102, 9.585], [3.397, 1.702, 6.208], [8.405, 9.747, 12.042], [3.217, 5.222, 8.401], [0.969, 8.95, 8.276], [6.674, 5.241, 5.401], [6.287, 8.364, 24.283], [9.335, 8.169, 18.981], [10.243, 6.625, 24.656], [3.846, 6.706, 20.864], [5.475, 7.789, 17.455], [9.191, 3.179, 21.004], [2.185, 10.121, 24.704], [4.99, 10.112, 24.653], [2.504, 4.866, 22.88], [10.284, 4.877, 22.693], [3.924, 10.105, 20.998], [4.181, 1.842, 18.838], [2.186, 6.615, 24.698], [7.76, 1.367, 22.892], [6.286, 1.364, 24.28], [7.432, 10.117, 24.709], [0.032, 4.881, 20.563], [10.291, 1.368, 22.696], [9.55, 9.202, 14.261], [10.236, 3.128, 24.647], [2.51, 1.366, 22.888], [10.421, 1.909, 15.61], [5.041, 8.358, 22.695], [7.762, 8.371, 22.899], [2.62, 9.963, 19.222], [6.53, 10.208, 20.848], [9.209, 10.118, 21.002], [5.033, 4.863, 22.687], [2.18, 3.12, 24.698], [3.907, 4.648, 19.225], [5.346, 1.44, 20.502], [1.169, 9.871, 20.722], [0.341, 1.312, 20.782], [10.292, 8.382, 22.704], [1.392, 10.463, 17.61], [7.756, 4.872, 22.886], [3.624, 6.615, 23.17], [7.427, 3.117, 24.698], [8.874, 6.621, 23.183], [1.036, 4.869, 24.276], [7.885, 6.529, 19.281], [5.039, 1.36, 22.692], [1.262, 3.273, 20.696], [4.989, 6.608, 24.648], [5.4, 8.614, 20.6], [1.225, 6.502, 20.841], [8.415, 2.591, 15.307], [8.036, 3.147, 19.26], [4.985, 3.116, 24.645], [6.824, 8.608, 18.909], [8.696, 2.877, 17.257], [1.042, 8.371, 24.286], [1.037, 1.37, 24.281], [3.838, 6.724, 17.751], [3.626, 10.116, 23.175], [7.432, 6.614, 24.707], [8.87, 3.121, 23.173], [6.717, 3.71, 14.962], [10.242, 10.129, 24.667], [3.62, 3.117, 23.169], [3.925, 3.049, 21.077], [2.617, 4.7, 14.898], [9.128, 6.592, 21.058], [8.102, 10.212, 19.316], [6.485, 3.065, 20.85], [6.282, 4.865, 24.275], [0.098, 8.186, 20.56], [8.878, 10.121, 23.187], [2.51, 8.369, 22.891], [5.384, 4.767, 20.595], [1.769, 8.088, 19.036], [0.278, 6.732, 15.317], [0.597, 4.516, 16.432], [9.704, 1.454, 19.168], [1.512, 5.035, 18.808], [2.696, 3.04, 19.273], [4.372, 4.156, 12.474], [10.231, 6.366, 12.111], [6.337, 6.704, 20.602], [8.373, 6.75, 14.183], [8.862, 8.23, 16.489], [8.993, 10.452, 17.341], [8.226, 1.012, 14.076], [6.791, 4.737, 19.105], [10.189, 7.416, 13.763], [1.391, 2.649, 17.855], [1.314, 8.369, 13.245], [5.735, 8.509, 15.65], [4.403, 9.022, 18.79], [5.81, 6.216, 14.235], [7.358, 5.084, 13.893], [2.672, 4.543, 13.153], [0.017, 1.194, 17.334], [6.991, 1.374, 19.042], [2.736, 6.415, 19.297], [2.139, 1.287, 19.927], [6.886, 4.541, 12.093]]}, "run_times": ["melt and quench of 2 cells with the learned potential PET-MAD, 64 runs (169 atoms): 2,132 to 3,980 s each on 4 vCPUs (AMD EPYC, Intel Xeon).", "r²SCAN relaxation, 128 runs (169 atoms): 130 to 752 s each on 16 vCPUs (AMD EPYC, Intel Xeon).", "HSE06 single point, 4 runs (169 atoms): 419 to 652 s each on 16 vCPUs (AMD EPYC)."]}